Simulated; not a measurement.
{"formula": "Rb2Sn2SbAs", "space_group": "P3m1", "property": "spin–orbit splittings at the band edges", "method": {"name": "r²SCAN with spin–orbit coupling", "program": "dft", "known_error": "In our tests on 11 semiconductors with no atom heavier than tellurium, r²SCAN's split-off energies were typically 5% under the measured ones (in Carrier and Wei, arXiv:cond-mat/0403409), while its gaps are usually too narrow, and its spin splittings have had only one test against measurement (Sakano et al., arXiv:1205.3005)."}, "notes": ["The bands, and so the gap, were made self-consistent with spin–orbit coupling, with no atom moved.", "Coordinates of k are in the reciprocal axes of the conventional cell."], "caution": "The crystal's structure or ground state is in some doubt; see the notes after the results.", "structure": {"cell": {"a": 4.293, "c": 13.374}, "sites": [["Rb", "1a", 0, 0, 0], ["Rb", "1b", "1/3", "2/3", 0.4823], ["Sn", "1c", "2/3", "1/3", 0.2713], ["Sn", "1c", "2/3", "1/3", 0.7877], ["Sb", "1a", 0, 0, 0.6795], ["As", "1b", "1/3", "2/3", 0.1773]], "relaxed_in": "r²SCAN+rVV10", "starting_structure": "a calculated one from the Open Quantum Materials Database"}, "values": {"r²SCAN_gap_without_the_coupling_eV": 0.4, "r²SCAN_gap_with_the_coupling_eV": 0.31, "valence_top_at": "near k = (0.06, 0, 0)", "conduction_bottom_at": "near k = (0.01, 0, 0)", "valence_spin_splitting_meV": 85, "conduction_spin_splitting_meV": 41, "conduction_spin_splitting_coefficient_α_eV_Å": 0.89}, "ground_state": {"method": "r²SCAN+rVV10", "program": "dft", "energy_above_hull_meV_per_atom": 13, "magnetic_order": "none"}, "notes_on_the_results": {"notes": ["Without the coupling, neither edge is a threefold level that lies clear of the other bands, so no split-off energy is given.", "Spins at the valence edge: the band's two branches lie 85 meV apart. The edge lies 0.094 Å⁻¹ from Γ, where time reversal makes them meet, and 135 meV higher than the band there. That is more than the splitting, so the edge has been moved by something else, and no linear coefficient describes it. Close to Γ the band's branches part by 2αk, with α of 0.16 eV Å across [0 0 1] and next to nothing along it, which doesn't count as the edge's.", "Spins at the conduction edge: the band's two branches lie 41 meV apart. The edge lies 0.023 Å⁻¹ from Γ, where time reversal makes them meet, and 12 meV lower than the band there. Near Γ they part by 2αk, with a linear coefficient α of 0.89 eV Å across [0 0 1] and next to nothing along it. The spins circle round the point at right angles to k, in Rashba's pattern. Their component along any one axis makes up at most 50% of their squared length, with each direction of k weighted by its splitting squared. Rashba's pattern makes up 100% of the spins' squared length, with the same weights.", "The remaining notes are on the crystal's structure and ground state.", "In r²SCAN+rVV10, a gap as narrow as this crystal's is often half the real one, or less."]}, "run_times": {"this_property": ["r²SCAN single point, 2 runs (6 atoms): 5 s (54 k-points) and 7 s (225 k-points) on 4 vCPUs (AMD EPYC).", "r²SCAN single point with band energies, 4 runs (6 atoms, 144 k-points): from 7 s (bands at 15 k-points) to 15 s (bands at 80 k-points) on 4 vCPUs (AMD EPYC), summing to 40 s.", "r²SCAN+SOC single point with band energies (6 atoms, 98 k-points, with a search for the band edges over many further k-points): 9 s on 16 vCPUs (AMD EPYC).", "Together these used 5.9 vCPU-minutes."]}}